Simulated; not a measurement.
{"formula": "NaNdTiO4", "space_group": "P4/nmm", "property": "point defect", "of": {"defect": "Ti vacancy"}, "method": {"name": "r²SCAN supercell at one k-point, searched from several starting structures in PBEsol, corrected for its size, and set against HSE06's band edges", "program": "VASP 6.6.1, with our DFT code for the band edges and the permittivity, and pydefect 0.10.1 for the correction"}, "notes": ["Charges from +4 to −4 were calculated, in a supercell of 112 atoms whose images lie 10.5 Å apart. There, at one mean-value k-point, away from Γ, VASP relaxed 71 defect structures with PBEsol, and then, with r²SCAN, the best at each charge that the defect held. A relaxation stops, often at its first step in the second functional, once it is predicted to gain under 4 meV more in the first or 8 meV in the second, and that gain is counted. One that runs out of steps may have up to 50 meV left. The size correction (after Kumagai and Oba) uses a static permittivity of 11 to 29 by axis.", "The remaining notes are on the crystal's structure and ground state.", "Nd is calculated as trivalent, with its 4f electrons held in the core, so their moment and levels are left out. Its PAW file is pslibrary's, regenerated with an added f projector that was set by agreement with VASP.", "The gap in r²SCAN is usually too narrow, but the 4f levels that are left out, above all Pr's and Tb's, can really lie inside a wide gap, and make the real one narrower still."], "caution": "Some of these results are doubtful; see the notes after them.", "values": {"stable_charges": null, "transition_levels": null, "formation_energy_with_fermi_level_at_valence_band_top_eV": null, "formation_energy_with_fermi_level_in_mid_gap_eV": null}, "structure": {"origin_choice": 2, "cell": {"a": 3.722, "c": 13.024}, "sites": [["Na", "2c", 0.25, 0.25, 0.0825], ["Nd", "2c", 0.25, 0.25, 0.3912], ["Ti", "2c", 0.25, 0.25, 0.773], ["O", "2c", 0.25, 0.25, 0.5704], ["O", "2c", 0.25, 0.25, 0.9071], ["O", "4f", 0.75, 0.25, 0.2645]], "relaxed_in": "r²SCAN", "starting_structure": "a calculated one from the Materials Project"}, "ground_state": {"method": "r²SCAN", "program": "our DFT code", "energy_above_hull_meV_per_atom": 0, "magnetic_order_without_4f_moments": "none"}, "notes_on_the_results": {"notes": ["The perfect crystal gains by a distortion that a defect or a carrier set off in another calculation, so it is probably unstable at 0 K, and these numbers are for the undistorted form.", "The band edges are HSE06's, by our DFT code, 4.3 eV apart. Aligned by the mean electrostatic potential, HSE06's valence-band top lies 0.73 eV below r²SCAN's, and its conduction-band bottom 0.53 eV above r²SCAN's, whose gap is 3.03 eV with the supercell's settings. The 4f electrons of Nd are held in the core, so any band edge, level or trapping that they would bring is left out. Unless it is said below, a deep level stays put while those edges move, so its depth changes by that edge's shift.", "The defect's levels aren't settled, since at a charge of 0 and −1 a run didn't finish or didn't settle.", "The study goes on without counting those runs of the defect, so none of the numbers below is settled. As the Fermi level rises through the gap, the defect's charge goes from +4 to +3, then +1, then 0, then −1, then −2, then −3, then −4. (+4/+3) lies 0.35 eV above the valence-band top and 3.94 eV below the conduction-band bottom. (+3/+1) lies 0.76 eV above the valence-band top and 3.52 eV below the conduction-band bottom. It takes more than one electron at once, but there the charge +2 lies 0.07 eV higher, so near that a negative U isn't shown. (+1/0) lies 1.04 eV above the valence-band top and 3.25 eV below the conduction-band bottom. (0/−1) lies 1.44 eV above the valence-band top and 2.84 eV below the conduction-band bottom. (−1/−2) lies 1.73 eV above the valence-band top and 2.56 eV below the conduction-band bottom. (−2/−3) lies 2.29 eV above the valence-band top and 2.00 eV below the conduction-band bottom. (−3/−4) lies 3.25 eV above the valence-band top and 1.04 eV below the conduction-band bottom.", "At a charge of −4, its 5 nearest O (at first 1.75 to 1.92 Å away) move by 0.1 to 0.6 Å outwards. At a charge of −3, with one unpaired electron and 92% of the atoms' spin on one O, its 5 nearest O (at first 1.75 to 1.92 Å away) move by up to 0.3 Å outwards. At a charge of −2, one Na atom nearby moves 2.9 Å, into the empty site, and then has 5 O at 2.13 to 2.20 Å, and two O have formed a bond of 1.49 Å. At a charge of −1, with one unpaired electron and 86% of the atoms' spin on two O, one Na atom nearby moves 2.8 Å, into the empty site, and then has 5 O at 2.08 to 2.26 Å, and two O have formed a bond of 1.35 Å. At a charge of 0, with two unpaired electrons and 85% of the atoms' spin on two O, one O atom nearby moves 1.9 Å, into the empty site, and then has 1 O at 1.25 Å.", "Formation energy, not settled: 3.98 eV with the Fermi level in mid-gap (2.19 eV at the valence-band top and −3.33 eV at the conduction-band bottom), under the conditions of growth that favour the defect most, with a chemical potential, counted from the element at 0 K, of −8.76 eV for Ti, in equilibrium with O₂ gas at 1000 K and 1 bar, solid Na₂TiO₃ from Alexandria and solid Nd₂O₃ from the Materials Project. Under the conditions that favour it least, it costs 8.31 eV more. Where the energy is below zero, the defect would form until it had moved the Fermi level.", "At a charge of −3 the defect can capture a hole from the valence-band top, which frees 2.29 eV. Its luminescence isn't settled, since its levels aren't, so these numbers are only for information. The atoms then rearrange, by 16.6 amu^½ Å in mass-weighted distance, and give 2.49 eV to phonons, which is more than that, so it gives off no light. Of that relaxation, 0.34 eV is the correction for the cell's size, mostly for the ions' polarisation beyond it. The motion and its forces are only those within the cell. An atom moves by 1.5 Å or more, so that distance is too long if a like site lies nearer. By the forces that set off that motion, the phonons' mean energy is 15 meV, and so the Huang–Rhys factor is 170. The two states' parabolas cross 0.00 eV up, which is the classical barrier to capture without light. Any error in HSE06's gap passes into these energies.", "At a charge of 0 and −1 at least one starting structure didn't settle, or rearranged the whole cell, and is left out. At a charge of −2 or above, the vacancy's holes can bond the anions around it in many ways. So further starting structures brought those anions together, or moved one towards the empty site. The most promising new structures, if any, were also relaxed in r²SCAN, and count where it finds them clearly lower. A still lower one isn't ruled out.", "Each charge's spin was chosen at a k-point that splits degenerate levels, and in PBEsol unless another came close there, so a higher one may be the true one. At a charge of −2 and −1 it has in effect become Na on Ti's site beside a vacancy of Na. No barrier to that change was calculated, so a plain vacancy may persist, with other levels. Only the nearest neighbours are listed, so longer bonds may be left out."], "on_the_method": {"known_error": "This sort of defect wasn't checked systematically, but donors' levels deeper than 0.1 eV were 0.4 eV from measured ones on average, and anion vacancies' 0.6 eV; formation energies were 0.5 eV off for Schottky and Frenkel pairs, nearly all in halides, and a like calculation of neutral oxygen vacancies was 0.8 eV off."}}, "run_times": {"this_property": ["Our DFT code, r²SCAN single point (14 atoms, 50 k-points): 7 s on 4 vCPUs (AMD EPYC).", "Our DFT code, HSE06 single point with band energies (14 atoms, 36 k-points, bands at 1 k-point): 48 s on 16 vCPUs (AMD EPYC).", "Our DFT code, r²SCAN single point with band energies (14 atoms, 128 k-points, bands at 4 k-points): 8 s on 4 vCPUs (AMD EPYC).", "Our DFT code, r²SCAN DFPT Γ-point phonons, permittivity and Born charges with their ground state (14 atoms, 50 k-points, 144-point k-mesh for the field's response in a reduced basis, 288-point k-mesh for the sum of the electric susceptibility): 3.0 min on 16 vCPUs (AMD EPYC).", "pydefect, finite-size charge corrections, 68 runs: 2 to 4 s each on 4 vCPUs (AMD EPYC), summing to 3.2 min.", "Its runs, timed or not, include those on the perfect crystal, and any on an element, but not those behind its hull of competing phases."]}}